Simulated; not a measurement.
{"material": "amorphous SiO₂/largely crystalline HfO₂ with an oxide layer of 75% B and 25% Zr", "family": "dipole layers between amorphous silica and largely crystalline hafnia", "design": {"dopant": "B", "codopant": "Zr", "share": 25}, "added_cations_1e14_per_cm2": {"B": 5.44, "Zr": 1.81}, "method": "Learned potentials made this structure. NEP89 quenched the two films, and PET-MAD relaxed them, and then, with every mass set to 25 u, melted the middle of the stack at 5000 K, held it at 3200 K for 4.5 ps, cooled it to 1400 K in 9 ps and then to 100 K, and relaxed it. r²SCAN at 500 eV (PAW, Γ point, dipole correction) then relaxed it for up to 12 steps, towards 0.12 eV/Å. Atoms tagged 0 stayed where the potentials put them, and those tagged 2 moved as one body. The undoped stacks' and crystalline oxides' values were calculated beforehand in the DFT code, with the same PAW files. A threshold shift is the vacuum step of a blank, which is the same stack with a layer of HfO₂, less this stack's.", "check_against_measurements": "This method missed its check: for six elements, differences between mean shifts were 0.32 V off, where 0.25 was allowed and predicting no change gives 0.44. That supports a large change's direction, and not its size. The other quantities are unchecked. No measured shift was compared for B. No measured shift was compared for Zr.", "limits": "There is no silicon channel, gate metal or fixed charge, and the layer was put at the interface by hand. The potentials have no explicit long-range electrostatics. PET-MAD's energies favour large dipoles more than r²SCAN's do, so it probably exaggerates differences between layers. The slab's free faces can set its gap. The melt's height is fixed by an assumed volume for each oxide, which the added thickness mostly repeats.", "note": "This is one small glass. Its step scatters from glass to glass by 0.6 to 1.2 V, depending on the layer, so only the mean of many is a prediction. A state's shares are as the DFT code divides it among the atoms, and another division would give other shares.", "zero_of_the_shifts": "The blank only adds HfO₂ to HfO₂, which should shift nothing, yet its vacuum step lies 0.26 ± 0.05 V from that of the stack with no layer, for an unknown cause. So the zero of these shifts is unsure by about that much, and those from the blank were mostly more negative than the measured ones. This layer's mean shift is negative from the blank and positive from the stack with no layer, so the calculation doesn't show which way it moves a threshold.", "threshold_shift_of_all_cells_V": {"mean": -0.006, "standard_error": 0.083, "cells": 126, "mean_from_the_stack_with_no_layer": 0.252}, "r2SCAN": {"vacuum_step_hafnia_less_silica_eV": -1.878, "slab_gap_eV": 4.33, "highest_filled_state_shares": {"Si": 0.03, "O": 0.96, "Hf": 0.0, "Zr": 0.0, "B": 0.0}, "lowest_empty_state_shares": {"Si": 0.0, "O": 0.36, "Hf": 0.63, "Zr": 0.0, "B": 0.0}, "threshold_shift_V": 0.262, "largest_force_left_eV_per_angstrom": 0.538, "dopants": {"B": {"effective_coordination_number": 2.96, "oxygen_bond_angstrom": 1.37, "share_of_its_oxygens_on_Si": 0.2, "share_of_its_oxygens_on_Hf": 0.47}, "Zr": {"effective_coordination_number": 4.1, "oxygen_bond_angstrom": 2.031, "share_of_its_oxygens_on_Si": 0.22, "share_of_its_oxygens_on_Hf": 0.44}}, "Si_O_Si_bridges": 45, "oxygens_on_one_Si": 6, "O_O_bonds": 0}, "structure_from_the_learned_potentials": {"cell_angstrom": [10.5, 10.5, 29.0], "elements": "Si O Si O O O O O O Si O O O O Si Si O Si O Si O O O O Si O Si Si O O Si O O Si Si Si O O O Si O Si O O O Si Si Si Si O O O O O O O O O O O Si Si O O Si O O Si O O O O Hf O O O O O O O O O O O Hf Hf Hf O Hf O O O O O Hf Hf O O Hf O Hf O O O Hf O O O O Hf Hf O O Hf O O O O Hf Hf O O Hf Hf O O Hf O O Hf O O O Hf Hf O O O Hf O Hf O Hf O O O O O O Zr B B O O O B O O O O Zr B O B B", "tags": "111010101100101011100001100001100000100110101101111001101110001000011100111121222112111212221112212122221211222122212111211211122111122112212222111111111111111111111", "positions_angstrom": [[3.854, 0.369, 13.457], [10.252, 1.0, 10.373], [2.477, 8.994, 11.668], [9.895, 1.526, 6.248], [5.959, 3.178, 12.275], [2.95, 8.216, 5.526], [3.577, 9.379, 12.822], [3.954, 6.67, 8.95], [7.738, 1.393, 12.299], [6.727, 0.29, 12.912], [7.539, 0.433, 5.479], [5.524, 9.154, 5.45], [1.703, 7.553, 11.746], [8.316, 4.594, 7.891], [6.617, 9.024, 10.824], [4.426, 3.384, 8.773], [3.551, 4.1, 12.566], [7.266, 4.301, 9.105], [1.737, 2.16, 10.736], [0.412, 2.685, 6.79], [1.203, 8.597, 7.437], [1.874, 0.763, 8.415], [1.94, 2.366, 6.374], [7.618, 5.46, 10.224], [8.524, 5.399, 11.607], [10.326, 4.081, 6.226], [7.068, 9.426, 5.921], [8.041, 10.284, 8.52], [0.317, 2.795, 8.419], [5.687, 8.263, 9.805], [0.797, 1.148, 11.673], [9.375, 7.399, 7.471], [2.1, 6.208, 7.02], [9.219, 7.242, 5.854], [4.06, 9.236, 6.18], [2.875, 1.327, 7.225], [7.462, 9.872, 13.966], [3.12, 4.274, 8.445], [8.546, 5.795, 5.528], [7.428, 2.826, 11.631], [5.426, 0.706, 13.924], [1.636, 7.568, 6.247], [7.127, 7.949, 11.896], [5.764, 4.244, 8.42], [7.352, 2.921, 10.002], [4.402, 2.905, 11.87], [8.265, 1.59, 6.356], [4.223, 8.239, 9.179], [0.673, 6.882, 10.661], [4.394, 2.981, 10.295], [7.765, 9.841, 10.03], [0.289, 7.352, 5.321], [3.415, 0.221, 6.181], [9.988, 6.057, 11.401], [3.196, 8.973, 10.196], [9.588, 9.929, 8.184], [8.638, 3.829, 12.026], [3.752, 1.498, 12.298], [5.894, 10.193, 11.662], [7.849, 1.303, 7.935], [10.303, 8.498, 8.234], [2.657, 5.803, 8.494], [1.491, 5.944, 9.621], [7.112, 9.356, 7.553], [8.732, 4.411, 6.347], [4.313, 8.902, 7.731], [8.168, 8.371, 5.319], [0.914, 1.675, 9.394], [1.387, 10.16, 11.822], [0.001, 8.067, 9.776], [4.19, 2.051, 7.871], [7.878, 3.098, 5.854], [6.673, 0.106, 15.695], [0.726, 3.049, 18.957], [9.586, 0.648, 18.17], [0.847, 5.755, 20.084], [0.817, 4.268, 23.68], [4.318, 0.828, 19.898], [4.318, 4.268, 23.68], [0.818, 9.517, 23.68], [9.57, 1.859, 21.671], [6.308, 0.766, 17.951], [2.527, 0.275, 18.126], [7.818, 9.516, 23.68], [6.301, 4.126, 17.421], [2.42, 1.868, 19.32], [2.547, 6.818, 19.458], [4.319, 9.517, 23.68], [0.679, 9.76, 18.381], [6.069, 9.834, 21.86], [6.067, 1.861, 21.671], [9.569, 9.834, 21.86], [9.392, 8.574, 18.724], [9.759, 5.603, 17.916], [7.904, 9.856, 18.423], [2.568, 8.366, 23.251], [4.315, 7.076, 23.618], [2.877, 3.425, 14.772], [9.569, 3.117, 23.253], [1.265, 8.359, 14.584], [4.319, 5.702, 22.15], [7.82, 4.267, 23.681], [7.821, 7.075, 23.621], [4.32, 1.827, 23.627], [9.493, 2.098, 19.526], [2.568, 4.586, 21.862], [3.971, 8.06, 18.696], [4.833, 10.01, 16.323], [9.569, 4.581, 21.858], [6.069, 3.116, 23.254], [9.569, 8.366, 23.251], [7.884, 0.697, 20.104], [0.818, 7.075, 23.624], [4.32, 0.455, 22.155], [2.563, 7.112, 21.666], [5.073, 3.338, 18.871], [0.819, 1.826, 23.626], [5.548, 6.879, 13.422], [5.888, 6.957, 19.445], [2.218, 6.922, 15.725], [2.57, 1.864, 21.672], [6.276, 8.906, 19.142], [9.67, 6.761, 19.499], [2.568, 3.118, 23.255], [1.199, 8.31, 19.576], [7.928, 3.868, 16.305], [4.526, 9.912, 18.19], [6.07, 4.584, 21.862], [6.069, 7.11, 21.668], [6.158, 1.933, 19.604], [7.785, 6.196, 20.01], [0.883, 0.706, 20.014], [7.8, 3.088, 18.998], [7.82, 0.452, 22.153], [0.818, 5.704, 22.15], [0.492, 10.425, 15.777], [1.011, 5.389, 15.435], [7.819, 1.825, 23.622], [0.82, 0.454, 22.154], [4.284, 5.882, 20.078], [7.821, 5.701, 22.151], [9.572, 7.109, 21.668], [6.068, 8.367, 23.25], [2.57, 9.838, 21.863], [0.474, 1.722, 13.145], [2.817, 0.71, 14.622], [8.026, 1.606, 15.701], [2.208, 5.969, 17.627], [10.106, 2.85, 16.043], [1.118, 1.665, 15.005], [3.353, 4.372, 13.862], [4.521, 6.763, 14.302], [3.582, 5.646, 14.33], [7.668, 5.964, 12.878], [4.742, 3.628, 16.232], [8.656, 2.765, 15.992], [2.496, 2.87, 17.005], [7.691, 9.264, 16.612], [4.098, 7.604, 15.239], [1.328, 8.527, 16.856], [0.661, 4.519, 17.156], [3.449, 3.309, 16.099], [6.128, 5.994, 17.757], [6.756, 6.965, 12.773], [0.994, 9.152, 15.622]]}, "structure_after_r2SCAN": {"cell_angstrom": [10.5, 10.5, 29.0], "elements": "Si O Si O O O O O O Si O O O O Si Si O Si O Si O O O O Si O Si Si O O Si O O Si Si Si O O O Si O Si O O O Si Si Si Si O O O O O O O O O O O Si Si O O Si O O Si O O O O Hf O O O O O O O O O O O Hf Hf Hf O Hf O O O O O Hf Hf O O Hf O Hf O O O Hf O O O O Hf Hf O O Hf O O O O Hf Hf O O Hf Hf O O Hf O O Hf O O O Hf Hf O O O Hf O Hf O Hf O O O O O O Zr B B O O O B O O O O Zr B O B B", "tags": "111010101100101011100001100001100000100110101101111001101110001000011100111121222112111212221112212122221211222122212111211211122111122112212222111111111111111111111", "positions_angstrom": [[4.024, 0.424, 13.524], [10.297, 1.039, 10.425], [2.563, 9.036, 11.696], [9.895, 1.526, 6.248], [6.088, 3.221, 12.268], [2.95, 8.216, 5.526], [3.626, 9.454, 12.885], [3.954, 6.67, 8.95], [7.765, 1.324, 12.295], [6.834, 0.204, 13.003], [7.539, 0.433, 5.479], [5.524, 9.154, 5.45], [1.747, 7.61, 11.742], [8.316, 4.594, 7.891], [6.724, 8.958, 10.82], [4.426, 3.384, 8.773], [3.743, 4.294, 12.385], [7.278, 4.266, 9.103], [1.801, 2.182, 10.73], [0.412, 2.685, 6.79], [1.203, 8.597, 7.437], [1.874, 0.763, 8.415], [1.94, 2.366, 6.374], [7.675, 5.393, 10.241], [8.641, 5.316, 11.58], [10.326, 4.081, 6.226], [7.068, 9.426, 5.921], [8.041, 10.284, 8.52], [0.317, 2.795, 8.419], [5.749, 8.226, 9.812], [0.877, 1.186, 11.698], [9.375, 7.399, 7.471], [2.1, 6.208, 7.02], [9.219, 7.242, 5.854], [4.06, 9.236, 6.18], [2.875, 1.327, 7.225], [7.725, 9.821, 13.983], [3.12, 4.274, 8.445], [8.546, 5.795, 5.528], [7.516, 2.762, 11.608], [5.596, 0.622, 14.034], [1.636, 7.568, 6.247], [7.446, 7.854, 11.735], [5.764, 4.244, 8.42], [7.391, 2.875, 9.982], [4.533, 2.969, 11.853], [8.265, 1.59, 6.356], [4.277, 8.229, 9.183], [0.72, 6.914, 10.668], [4.476, 2.918, 10.278], [7.757, 9.909, 10.035], [0.289, 7.352, 5.321], [3.415, 0.221, 6.181], [10.081, 6.018, 11.397], [3.31, 8.992, 10.239], [9.588, 9.929, 8.184], [8.761, 3.739, 11.977], [3.919, 1.582, 12.39], [5.999, 9.977, 11.828], [7.849, 1.303, 7.935], [10.303, 8.498, 8.234], [2.657, 5.803, 8.494], [1.516, 5.964, 9.628], [7.112, 9.356, 7.553], [8.732, 4.411, 6.347], [4.313, 8.902, 7.731], [8.168, 8.371, 5.319], [0.938, 1.692, 9.405], [1.469, 10.199, 11.816], [0.008, 8.072, 9.78], [4.19, 2.051, 7.871], [7.878, 3.098, 5.854], [7.419, 0.009, 15.847], [1.756, 2.921, 19.309], [10.562, 0.59, 18.457], [1.785, 5.665, 20.443], [1.762, 4.184, 24.035], [5.286, 0.808, 20.264], [5.264, 4.185, 24.035], [1.763, 9.434, 24.036], [10.515, 1.775, 22.026], [7.256, 0.775, 18.296], [3.44, 0.208, 18.531], [8.764, 9.432, 24.035], [6.582, 4.27, 17.398], [3.337, 1.704, 19.827], [3.477, 6.708, 19.776], [5.265, 9.433, 24.035], [1.585, 9.657, 18.747], [7.014, 9.75, 22.216], [7.012, 1.777, 22.026], [10.515, 9.75, 22.215], [10.26, 8.511, 18.993], [10.574, 5.508, 18.32], [8.824, 9.851, 18.632], [3.513, 8.283, 23.606], [5.26, 6.993, 23.973], [3.35, 3.568, 14.576], [10.515, 3.033, 23.608], [1.725, 8.174, 14.817], [5.264, 5.618, 22.505], [8.766, 4.184, 24.036], [8.766, 6.991, 23.976], [5.265, 1.743, 23.982], [10.502, 1.977, 19.935], [3.513, 4.502, 22.217], [4.835, 8.087, 19.171], [5.694, 9.972, 16.695], [10.515, 4.497, 22.213], [7.014, 3.033, 23.609], [10.515, 8.282, 23.607], [8.828, 0.558, 20.424], [1.764, 6.991, 23.98], [5.265, 0.371, 22.51], [3.508, 7.029, 22.022], [5.997, 3.249, 18.962], [1.765, 1.742, 23.981], [5.797, 7.047, 13.302], [6.836, 6.909, 19.791], [2.831, 6.921, 15.994], [3.516, 1.78, 22.028], [7.234, 8.837, 19.372], [10.607, 6.719, 19.84], [3.514, 3.035, 23.61], [2.042, 8.151, 19.874], [8.321, 3.633, 16.787], [5.476, 9.89, 18.588], [7.015, 4.5, 22.218], [7.015, 7.026, 22.024], [7.213, 1.991, 19.901], [8.703, 6.178, 20.354], [1.778, 0.569, 20.419], [8.898, 3.054, 19.724], [8.765, 0.368, 22.508], [1.763, 5.62, 22.506], [0.777, 10.272, 15.694], [1.653, 5.365, 15.793], [8.764, 1.741, 23.978], [1.765, 0.37, 22.509], [5.22, 5.794, 20.417], [8.766, 5.617, 22.506], [10.517, 7.026, 22.024], [7.014, 8.283, 23.606], [3.515, 9.754, 22.218], [0.615, 1.735, 13.196], [3.032, 0.802, 14.73], [8.739, 1.563, 15.715], [2.991, 5.999, 17.916], [10.603, 2.914, 16.363], [1.239, 1.558, 15.07], [3.644, 4.573, 13.7], [4.889, 6.835, 14.28], [3.834, 5.864, 14.172], [7.821, 5.895, 12.872], [5.048, 3.945, 16.191], [9.19, 2.709, 16.294], [2.93, 2.914, 16.788], [8.576, 9.334, 16.776], [4.72, 7.496, 15.432], [1.983, 8.679, 17.009], [1.433, 4.417, 17.454], [3.806, 3.459, 15.9], [6.822, 6.057, 18.041], [7.004, 6.959, 12.676], [1.449, 9.088, 15.75]]}, "run_times": ["melt and quench of 2 cells with the learned potential PET-MAD, 64 runs (165 atoms): 2,003 to 8,393 s each on 4 vCPUs (AMD EPYC, Intel Xeon).", "r²SCAN relaxation, 128 runs (165 atoms): 113 to 844 s each on 16 vCPUs (AMD EPYC, Intel Xeon).", "HSE06 single point, 4 runs (165 atoms): 447 to 680 s each on 16 vCPUs (AMD EPYC, Intel Xeon)."]}